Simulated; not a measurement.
{"formula": "Ca3Al2Si2", "space_group": "Immm", "property": "Seebeck coefficient against doping and temperature", "of": {"carriers": "electrons"}, "method": {"name": "Boltzmann equation at a constant relaxation time, on r²SCAN's bands with spin–orbit coupling", "program": "The DFT code and BoltzTraP2 26.3.1", "known_error": "In our tests on six undoped semimetals at 300 K, it had the wrong sign in four, and missed the measured coefficients by 9 to 177 μV/K. In later tests with the DFT code on ScAs and WSi₂, whose bands overlap by over 1 eV, it had the right signs, and missed their small coefficients by up to 7 μV/K. Our only test on a doped crystal whose bands overlap by over 0.1 eV in r²SCAN was Cu₃SbSe₄, which is really a semiconductor, and there it missed measured coefficients by up to 340 μV/K. Our checks add no k-points between the lines that a note describes, so a value can occasionally be off by several times what they show, above all where many bands cross near an edge, as in a supercell."}, "notes": ["Each mass is that of one parabolic band with as many electrons and the same conductivity or Seebeck coefficient. Those are of the electrons alone, and count the undoped crystal's own among them. The Seebeck mass is null where no such band was found.", "The values without an axis are for grains of all orientations side by side.", "While one sign of carrier conducts, the coefficient depends on how the relaxation time changes with energy, and not on its length. The second set of values has scattering in proportion to the density of states, which in doped crystals missed measurements by more, nearly always falling short, and sometimes had the wrong sign. Among undoped semimetals it had the measured sign in CoSi, NbP, NbAs, TaAs and ScAs, but on r²SCAN's bands not in Fe₂VAl.", "Doping only moves the Fermi level in the static crystal's bands, which is crude at 10²¹ per cm³. Phonon drag and polarons are left out, and whether the crystal can be so doped or so heated isn't calculated."], "caution": "Some of these results are doubtful; see the notes after them.", "values": {"net_doping_per_cm3": [1e+18, 1e+19, 1e+20, 1e+21], "seebeck_coefficient_microvolt_per_K": {"300 K": [0, 0, 0, 1], "600 K": [-2, -2, -1, 0], "900 K": [-4, -4, -4, -3]}, "seebeck_coefficient_with_scattering_by_density_of_states_microvolt_per_K": {"300 K": [-7, -7, -6, 1], "600 K": [-11, -11, -10, 1], "900 K": [-9, -9, -8, 2]}, "seebeck_coefficient_by_axis_microvolt_per_K": {"a": {"300 K": [-4, -4, -4, -2], "600 K": [-10, -10, -9, -6], "900 K": [-17, -17, -16, -12]}, "b": {"300 K": [4, 4, 4, 5], "600 K": [9, 9, 9, 9], "900 K": [12, 12, 12, 11]}, "c": {"300 K": [-4, -4, -4, -3], "600 K": [-13, -13, -12, -11], "900 K": [-27, -27, -27, -34]}}, "conductivity_over_relaxation_time_1e18_per_ohm_m_s": {"300 K": [140, 140, 140, 140], "600 K": [140, 140, 140, 140], "900 K": [140, 140, 140, 140]}, "conductivity_over_relaxation_time_by_axis_1e18_per_ohm_m_s": {"a": {"300 K": [210, 210, 210, 220], "600 K": [210, 210, 210, 220], "900 K": [210, 210, 210, 220]}, "b": {"300 K": [190, 190, 190, 180], "600 K": [190, 190, 190, 180], "900 K": [190, 190, 190, 180]}, "c": {"300 K": [19, 19, 19, 20], "600 K": [19, 19, 19, 20], "900 K": [19, 19, 19, 20]}}, "undoped_seebeck_coefficient_microvolt_per_K": {"300 K": 0, "600 K": -2, "900 K": -4}, "undoped_seebeck_coefficient_with_scattering_by_density_of_states_microvolt_per_K": {"300 K": -7, "600 K": -11, "900 K": -9}, "undoped_seebeck_coefficient_by_axis_microvolt_per_K": {"a": {"300 K": -4, "600 K": -10, "900 K": -17}, "b": {"300 K": 4, "600 K": 9, "900 K": 12}, "c": {"300 K": -4, "600 K": -13, "900 K": -27}}, "undoped_conductivity_over_relaxation_time_1e18_per_ohm_m_s": {"300 K": 140, "600 K": 140, "900 K": 140}, "undoped_conductivity_over_relaxation_time_by_axis_1e18_per_ohm_m_s": {"a": {"300 K": 210, "600 K": 210, "900 K": 210}, "b": {"300 K": 190, "600 K": 190, "900 K": 190}, "c": {"300 K": 19, "600 K": 19, "900 K": 19}}, "undoped_carriers_of_each_sign_per_cm3": {"300 K": 3e+21, "600 K": 3e+21, "900 K": 3e+21}, "fermi_level_above_the_conduction_band_bottom_eV": {"300 K": [0.83, 0.83, 0.84, 0.94], "600 K": [0.83, 0.84, 0.84, 0.94], "900 K": [0.84, 0.84, 0.85, 0.94]}, "conductivity_mass_in_electron_masses": {"300 K": [1.3, 1.3, 1.3, 1.5], "600 K": [1.3, 1.3, 1.3, 1.5], "900 K": [1.4, 1.4, 1.4, 1.5]}, "seebeck_mass_in_electron_masses": {"300 K": [null, null, null, null], "600 K": [0.37, 0.36, 0.34, 0.22], "900 K": [0.45, 0.45, 0.44, 0.41]}, "highest_power_factor_over_relaxation_time_1e10_W_per_m_K2_s": {"300 K": null, "600 K": 0.042, "900 K": 0.25}, "doping_at_that_power_factor_per_cm3": {"300 K": null, "600 K": 1e+17, "900 K": 1e+17}, "seebeck_coefficient_at_that_power_factor_microvolt_per_K": {"300 K": null, "600 K": -2, "900 K": -4}, "overlap_of_these_bands_eV": 1.55}, "structure": {"cell": {"a": 4.084, "b": 4.547, "c": 18.457}, "sites": [["Ca", "2a", 0, 0, 0], ["Ca", "4j", 0.5, 0, 0.1864], ["Al", "4i", 0, 0, 0.4314], ["Si", "4j", 0.5, 0, 0.3562]], "relaxed_in": "r²SCAN", "starting_structure": "a measured one from the Crystallography Open Database"}, "ground_state": {"method": "r²SCAN", "program": "dft", "energy_above_hull_meV_per_atom": 6, "magnetic_order": "none"}, "notes_on_the_results": {"notes": ["The undoped crystal's own electrons and holes change the coefficient by 10 μV/K or more up to 10²¹ per cm³ at 300 K, up to 10²¹ at 600 K and up to 10²¹ at 900 K, and the second set's often at heavier doping and lower temperature too. Those values, of which some even have their sign reversed, hang on the overlap, and on giving electrons and holes the same relaxation time. r²SCAN can close a real gap. HSE06 gives these bands no gap.", "The bands have an overlap of 1.55 eV, against an overlap of 1.52 eV without spin–orbit coupling. A narrow gap or an overlap can change much with the method, and these results with it.", "Within 0.3 eV of their bottom, the conduction bands have minima at the zone-boundary point k = (0.5, 0.5, 0.5) (2 valleys). Here k is in the reciprocal axes of the conventional cell. Valleys with a barrier of under 15 meV between them count as one. Where two bands cross, the interpolation can make the crossing look like a valley.", "The sums count the calculated bands' states within 1.2 eV of the band edges, with BoltzTraP2's limit on the Fermi function's argument (fd._FD_XMAX) set to 60. For the second set, our script finds the mean squared velocity at each energy in bins of 0.005 meV, on up to eight randomly shifted k-meshes.", "BoltzTraP2 interpolated the bands from 2,438 k-points that symmetry leaves distinct, and misses further points in and around the overlap by about 1 meV. The crystal's lattice planes lie up to 9.2 Å apart, so each k-point near a band edge was put on a line of 12 across the zone, at right angles to those planes. As a check, the sums were repeated with lines of half as many, and with a Fourier series that is smoother from one line to the next, and on a coarser mesh of the interpolated bands, each time with other random shifts. That changes the given tables of Seebeck coefficients and conductivities by 2% or less, with a coefficient's size taken as at least 86 μV/K and at most 500. Any that it changes by over 5%, or doesn't give, is null, as is an axis's coefficient wherever its conductivity is. So is any mass or power factor that rests on one, or itself changes by over 10%, or whose best doping isn't settled.", "If the real crystal has a gap, even HSE06 may leave it too narrow or closed, since the structure was relaxed without one, which can move the bonds that set it.", "The undoped values hang on the overlap, and the coefficient above all on the assumption that electrons and holes have the same relaxation time.", "The highest power factor is sought among the dopings of 10¹⁷ to 10²¹ per cm³ that give the coefficient the carriers' own sign, and leave the Fermi level within 0.5 eV of the overlap. At 600 and 900 K it is still rising at one of those limits. At 600 and 900 K its coefficient is under 100 μV/K in size, so the carriers' own conduction of heat would leave a poor thermoelectric."]}, "run_times": {"this_property": ["r²SCAN+SOC single point with band energies, 4 runs (7 atoms, 320 k-points): from 14 s (bands at 50 k-points) to 38 s (bands at 279 k-points) on 16 vCPUs (AMD EPYC), summing to 1.9 min.", "r²SCAN+SOC single point with band energies, 7 runs (7 atoms, 320 k-points): from 77 s to 3.1 min (both of those: bands at 231 k-points) on 4 vCPUs (Intel Xeon), summing to 12 min.", "BoltzTraP2, band interpolation and Boltzmann transport, 2 runs (7 atoms, 10 bands, 2,438 irreducible k-points): 2.4 min each on 16 vCPUs (AMD EPYC).", "BoltzTraP2, band interpolation and Boltzmann transport, 2 runs (7 atoms, 10 bands): 57 s (2,438 irreducible k-points) and 88 s (1,766 irreducible k-points) on 4 vCPUs (AMD EPYC).", "BoltzTraP2, band interpolation and search for valleys (7 atoms, 10 bands, 825 irreducible k-points): 19 s on 4 vCPUs (Intel Xeon).", "Together these used 2.8 vCPU-hours."]}}